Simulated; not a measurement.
{"title": "Diffusion of Cr through hexagonal NbN, by Nb vacancies", "series": ["Cr in conducting nitrides, on a metal's site", "Guests in hexagonal NbN, on the Nb site"], "method": "Plane-wave PAW DFT in our DFT code, in a neutral periodic cell of the ideal crystal, of fixed size, at 0 K, with no zero-point energy or spin–orbit coupling. The learned potential PET-OMat-S 1.0 proposed starting structures, and gives none of the values. r²SCAN relaxed them with quicker settings: a 2×2×2 k-mesh, a smearing of 0.2 eV, coarser grids, larger cores for a host's late metals, and plane waves that fade out around 390 eV. r²SCAN's energies are single points at those structures, on a 6×6×6 mesh (interpolated from a coarser one) with that cutoff at 510 eV and a search for lower electronic and magnetic states, and are extrapolated from a smearing of 0.1 eV to none. PBEsol, RPBE and optB86b-vdW gave single points on the coarse mesh, with spin only where r²SCAN has moments and with those structures stretched to each one's own lattice, and take r²SCAN's correction for the mesh.", "search": "The potential found 11 forms and tried 68 paths between them. r²SCAN then made 19 relaxations, screened the saddles that could matter by single points, and made 12 climbing-image elastic bands, from bent starts. No saddle's vibrations were calculated. The search allows one vacancy, within 5.2 Å of the guest, and at most one host atom on a wrong site, so it leaves out clusters of vacancies. This is diffusion through the perfect lattice, while in a real film grain boundaries are often much faster.", "definitions": "The migration barrier is the highest saddle of the lowest path found on which the guest can travel without end, over the defect's lowest form. The pair has to travel as a whole, so the vacancy must also get round the guest, or leave it and come back. A binding energy is positive where the two attract. The activation energies are the highest saddle over the lone guest on its site, with and without the cost of making the vacancy, and hold at low temperature while few guests are paired. But where a vacancy costs less than the binding energy, most guests on these sites are paired in equilibrium, so the one with equilibrium vacancies counts from the pair, and equals the migration barrier. Clusters aren't allowed for. A guest that prefers another sort of site has to pay that difference too. A removed host atom goes to a reservoir at either of two limits. Each is where the host meets that pure element (body-centred cubic Nb; N₂ gas) or, if that comes first, where the other element's vacancies cost nothing. Each method has its own limits, which are named as in r²SCAN. These are outer bounds, which ignore antisites, the host's other compounds and any that the guest would form. A relaxation volume is by how much the defect would swell the crystal at a fixed shape (which the bulk modulus also assumes), and directions are on the conventional cell's three axes.", "known_errors": "Against measurements, the main method's activation energies with equilibrium vacancies, taken at a pure element's chemical potential or midway between the two and not at these records' narrower limits, were 51% off on average (2.25 eV, and at worst 101% too high, for Mo in MoSi₂) for 10 cases in TiC, ZrC, NbC, NiAl, MoSi₂, TiSi₂, CoSi₂ and TiN, and 9 were too high. That misses our mark for the values. The other functionals erred alike. The cell's size and the search's limits explain a part. The rest, which wasn't tested, is probably that real samples are off stoichiometry, and diffuse by clusters of defects or along boundaries. So diffusion in a real film may be many decades faster. The barrier wasn't checked apart from the other terms. In tests, a final mesh 1.6 times as dense moved 9 barriers by 0.01 eV on average (0.4% of their size, and 0.03 eV at most), and 21 vacancies' formation energies by 0.03 eV on average (1.4% of their size, and 0.13 eV at most). Cells of twice the size moved 14 barriers by 0.09 eV on average (3.0% of their size, and 0.39 eV at most), and 12 vacancies' formation energies by 0.07 eV on average (2.3% of their size, and 0.29 eV at most). VASP in our DFT code's place moved 7 barriers by 0.01 eV on average (0.3% of their size, and 0.02 eV at most), and 4 vacancies' formation energies by 0.01 eV on average (0.3% of their size, and 0.02 eV at most). The search can miss a lower path or form. Of 53 routes that a test searched again, twice as hard and with other potentials, 4 ended with a saddle or a resting form over 0.1 eV lower, and 2 with one that much higher, by up to 23% of the barrier. Binding energies are less sure in proportion. The denser mesh moved 7 of them by 0.03 eV on average (9% of their size, and 0.06 eV at most), and the larger cells moved 10 by 0.04 eV (10%, and 0.14 eV at most).", "host": {"name": "hexagonal NbN", "structure": "WC type", "space_group": "P-6m2 (187)", "r²SCAN lattice constants, Å": [2.953, 2.953, 2.876], "r²SCAN bulk modulus, GPa": 332, "supercell": "128 sites, at least 11.5 Å from their images", "formation energy, eV per atom": {"r²SCAN": -1.33, "PBEsol": -1.33, "RPBE": -0.95, "optB86b-vdW": -1.34}, "r²SCAN mean Bader charges, e": {"Nb": 1.59, "N": -1.59}, "r²SCAN chemical potentials, in eV from the pure elements'": {"Nb-rich": {"Nb": 0.0, "N": -2.66}, "N-rich": {"Nb": -2.66, "N": 0.0}}}, "values": {"migration barrier, eV": {"r²SCAN": 2.52, "PBEsol": 2.76, "RPBE": 2.48, "optB86b-vdW": 2.69}, "vacancy's formation energy, eV": {"against pure Nb": {"r²SCAN": 3.69, "PBEsol": 3.69, "RPBE": 3.07, "optB86b-vdW": 3.71}, "Nb-rich": {"r²SCAN": 3.69, "PBEsol": 3.69, "RPBE": 3.07, "optB86b-vdW": 3.71}, "N-rich": {"r²SCAN": 1.03, "PBEsol": 1.03, "RPBE": 1.17, "optB86b-vdW": 1.04}}, "activation energy with equilibrium vacancies, eV": {"Nb-rich": {"r²SCAN": 5.9, "PBEsol": 6.67, "RPBE": 5.57, "optB86b-vdW": 6.59}, "N-rich": {"r²SCAN": 3.24, "PBEsol": 4.01, "RPBE": 3.66, "optB86b-vdW": 3.92}}, "binding energy of the lowest pair, eV": {"r²SCAN": 0.31, "PBEsol": -0.22, "RPBE": -0.02, "optB86b-vdW": -0.19}, "activation energy at a fixed concentration of vacancies, eV": {"r²SCAN": 2.21, "PBEsol": 2.99, "RPBE": 2.5, "optB86b-vdW": 2.87}, "r²SCAN binding energy of a pair 5.11 Å apart, partly with the quicker settings, eV": -0.07, "the path's highest hop that moves the guest": {"in which": "the guest moves 3.01 Å", "its top over the lowest pair, eV": {"r²SCAN": 1.9, "PBEsol": 2.0, "RPBE": 1.77, "optB86b-vdW": 1.93}}, "directions": "That barrier is for travel within the (0 0 1) plane or any equivalent. A vacancy that goes further than 5.2 Å from the guest wasn't tried, and might open more directions at that barrier.", "migration barrier in all three dimensions (an upper bound), eV": {"r²SCAN": 3.43, "PBEsol": 3.32, "RPBE": 3.15, "optB86b-vdW": 3.27}, "agreement": "r²SCAN, PBEsol, RPBE and optB86b-vdW put the migration barrier from 2.48 to 2.76 eV, a spread of 11% of r²SCAN's value."}, "rates": {"about": "Each is log₁₀ of a rate in s⁻¹, as ν exp(−E/kT) with that functional's energy. ν is 4 THz, the frequency in a sine-shaped well of the limiting hop's r²SCAN height, length and mass. That leaves out the entropy and the number of equivalent hops, which can add two or more decades, and an error of 0.1 eV is 0.75 decades at 400 °C.", "one pair's passages over the highest saddle": {"100 °C": {"r²SCAN": -21.4, "PBEsol": -24.7, "RPBE": -20.9, "optB86b-vdW": -23.7}, "400 °C": {"r²SCAN": -6.3, "PBEsol": -8.1, "RPBE": -6.0, "optB86b-vdW": -7.5}, "800 °C": {"r²SCAN": 0.8, "PBEsol": -0.4, "RPBE": 0.9, "optB86b-vdW": -0.0}}}, "the lowest form, in r²SCAN": {"form": "The guest is on a site of Nb, 0.23 Å from its centre. Empty site: Nb (3.0 Å from the guest).", "guest's nearest atoms' distances, Å": {"N": [2.14, 2.14, 2.14, 2.14, 2.46, 2.46], "Nb": [2.71, 2.75]}, "guest's Bader charge, e": 1.17, "guest's Bader volume, Å³": 9.9, "guest's moment, μB": 2.45, "relaxation volume, Å³": -7.3, "atoms around the guest (x y z from it, Å)": "N 1.40 -0.67 1.47; N 1.40 -0.67 -1.47; N -1.46 -0.64 1.43; N -1.46 -0.64 -1.43; N 0.04 1.98 1.46; N 0.04 1.98 -1.47; Nb 1.49 -2.26 0.00; Nb -1.45 -2.34 0.00; Nb 0.03 0.23 2.83; Nb 0.03 0.23 -2.83; Nb -2.91 0.22 0.00; Nb -1.42 2.76 0.00; Nb 1.51 2.74 0.00; N 0.03 -3.19 1.43; N 0.03 -3.19 -1.43"}, "the highest saddle, in r²SCAN": {"on a hop in which": "an atom of Nb moves 2.84 Å", "that atom's nearest atoms' distances, Å": {"N": [1.94, 1.94, 2.51, 2.51, 2.51, 2.51], "Nb": [2.52]}, "guest's nearest atoms' distances, Å": {"N": [2.13, 2.13, 2.13, 2.13, 2.47, 2.48], "Nb": [2.73, 2.73]}, "guest's Bader charge, e": 1.15, "guest's Bader volume, Å³": 10.0, "guest's moment, μB": 2.58, "relaxation volume, Å³": -4.0, "atoms around the guest (x y z from it, Å)": "N -1.25 -0.99 -1.41; N 0.24 1.58 -1.41; N -1.24 -0.99 1.42; N 0.24 1.58 1.42; N 1.66 -0.96 -1.56; N 1.66 -0.96 1.57; Nb -2.73 -0.14 0.00; Nb -1.24 2.43 0.00; Nb 0.23 -0.13 -2.85; Nb 0.23 -0.13 2.86; Nb -1.19 -2.71 0.00; Nb 1.75 2.39 0.00; Nb 2.66 -1.53 0.00; N -2.73 1.58 -1.43; N -2.73 1.58 1.43"}, "path": {"about": "Energies here are r²SCAN's with the quicker settings, over form A, which is the lowest with the final ones. These hops can be repeated without end, and each round advances the guest by 2.56 Å along [1 -1 0] on average.", "forms": {"A": {"energy, eV": 0.0, "form": "The guest is on a site of Nb, 0.23 Å from its centre. Empty site: Nb (3.0 Å from the guest)."}, "B": {"energy, eV": 1.85, "form": "The guest is on a site of Nb, 0.3 Å from its centre. Empty or shared sites: Nb (3.2 Å from the guest), Nb (3.2 Å from the guest). An atom of Nb (2.4 Å from the guest) lies off the sites, 2.04 Å from an atom of N."}}, "hops": [{"from": "A", "to": "B", "in which": "an atom of Nb moves 1.51 Å", "top, eV": 1.93}, {"from": "B", "to": "A", "in which": "an atom of Nb moves 1.51 Å", "top, eV": 1.93}, {"from": "A", "to": "A", "in which": "an atom of Nb moves 2.84 Å", "top, eV": 2.53}, {"from": "A", "to": "A", "in which": "the guest moves 3.01 Å", "top, eV": 1.9}]}, "run_times": ["r²SCAN relaxation of the perfect supercell, in our DFT code (128 atoms): 78 s on 16 vCPUs (AMD EPYC).", "r²SCAN single points at the full cutoff, on the fine mesh with a search for lower electronic states, and on the coarse mesh, in our DFT code, 2 runs (127 to 128 atoms): 542 to 914 s each on 16 vCPUs (AMD EPYC).", "single points in PBEsol, RPBE, optB86b-vdW, in our DFT code, 2 runs (127 to 128 atoms): 111 to 141 s each on 8 vCPUs (AMD EPYC).", "relaxations of a reference crystal or molecule in each functional, in our DFT code, 8 runs (1 to 2 atoms): 7 to 24 s each on 8 vCPUs (AMD EPYC).", "a search for forms and paths with the learned potential PET-OMat-S 1.0, which only proposes structures (127 atoms): 614 s on 8 vCPUs (Intel Xeon).", "a stretch of the search for the lowest path, which is many r²SCAN relaxations and elastic bands, in our DFT code (127 atoms): 1,158 s on one H100.", "r²SCAN single points at the full cutoff, on the fine mesh with a search for lower electronic states, and on the coarse mesh, in our DFT code, 5 runs (127 to 128 atoms): 31 to 73 s each on one H100.", "single points in PBEsol, RPBE, optB86b-vdW, in our DFT code, 2 runs (127 to 128 atoms): 25 to 95 s each on one H100.", "a search for single sites' forms with the learned potential PET-OMat-S 1.0, which only proposes structures, 2 runs (127 to 128 atoms): 51 to 329 s each on 4 vCPUs (AMD EPYC, Intel Xeon).", "r²SCAN relaxations of one site, in our DFT code, 2 runs (127 to 128 atoms): 106 to 669 s each on 8 vCPUs (AMD EPYC, Intel Xeon 6975P-C)."]}